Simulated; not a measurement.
{"conductor": "Ir (fcc)", "space_group": "Fm-3m (225)", "shape": "a free-standing (111) film", "atoms_in_the_bare_cut's_repeat": "Ir14", "cover_on_the_upper_face": "F", "nominal_thickness_nm_at_r²SCAN's_lattice": 3.11, "series": ["The (111) films of Ir (fcc), with F on the upper face", "Covers on the 3.11 nm (111) film of Ir (fcc)"], "about": "The ballistic conductance counts the channels that are open along the current, with the atoms at rest. It's the most that this perfect periodic structure could pass, with ideal contacts, and isn't a resistivity: a real line conducts far less once it's longer than a mean free path, and roughness can scatter its surface's states most.", "method": "Plane-wave PAW DFT in VASP, in r²SCAN, PBEsol, RPBE and PBEsol+SOC, at 450 eV, with the datasets F and Ir, about 13 Å of vacuum and no dipole correction. The structure is r²SCAN's, and in PBEsol and RPBE it's scaled evenly to that method's own bulk volume, without being relaxed again. PBEsol+SOC adds spin–orbit coupling to PBEsol's converged potential, without further self-consistency. The self-consistent run, which gives the work function, has a Gaussian smearing of 0.06 eV, and k-points that span 60 Å or more. In its fixed potential we took the bands and their slopes at 170 k-points in r²SCAN. Our own script then continued each level linearly across its cell of that mesh, found the chemical potential at 300 K, and averaged the number of open channels over the electrons' energies. The bulk's values are calculated likewise, along the same direction. The nominal thickness is that of a layer that holds the conductor's atoms at the bulk's mean volume for an atom. The adsorption energy is over the bare film and half of a molecule of F2, at 0 K and with no zero-point energy, so a negative one binds. 1 fΩ m² is 10⁻¹⁵ Ω m², and one quantum is 77.5 µS.", "structure_found_by": "It's a flat cut through the crystal. It keeps r²SCAN's bulk lattice along its plane, in the shortest repeat. PBEsol relaxed all its atoms, both as cut and from a shaken start with no symmetry. The shaken one ended no lower, to within 6 meV, so r²SCAN then relaxed the other. Longer repeats and other packings weren't searched, so it needn't be the lowest form, and a real film might reconstruct or break up. One F atom in each 2 of those repeats was then set on the upper face at 6 places in turn, and the whole film was shaken and relaxed in PBEsol. Those ended up to 0.17 eV apart, and r²SCAN relaxed the lowest, in any symmetry that it nearly had and that cost it no energy. It did the same for the next that was over 0.02 eV higher, and this is the lower of the two. Other coverages, other orders and starts beneath the face weren't tried. The cover has one atom in every 2 repeats of the bare film, or 7.8 per nm². It's perfectly ordered, so it changes the bands but scatters nothing. Its atoms lie 2.7 Å apart, in rows that are 4.7 Å apart and run at 60° to [10-1] and 30° to [1-21]. r²SCAN's relaxation has 0.1 eV of smearing, and k-points that span 40 Å or more. With those it also tried a start with parallel moments and one with mixed signs. No moment of 0.1 μB stayed that lowers the cell by 3 meV, so the final runs start with no spin.", "tests": "Our sums gave free electrons' exact conductance within 1% in one, two and three dimensions, but they can miscount at a node or a small gap, usually upwards, unless the mesh there is very fine. Several metals' bulk conductances are within about 1% of those that a second code, our DFT code, gave by another method, and CoSi's and CuAl2's within 3%. A finer mesh moved most tested bulks' by at most about 1%. In seven films, of Cu, Ru, Mo, NiAl, MoP, CoSi and NbAs, a cutoff of 600 eV, 5 Å more vacuum, denser k-points or a finer mesh for the bands moved r²SCAN's conductance by at most 1.1%, its excess energy by 0.4% and its work function by 0.03 eV (0.7%). ", "lab_check": "The conductance hasn't been checked against measurements. The work functions missed our check, on 24 clean faces of ten elements, in films of 1.5 nm or more, against Derry, Kern and Worth's recommended values (as arXiv:1902.07811 quotes them). On average r²SCAN's were 0.28 eV (5.9%) off, PBEsol's 0.20 eV (4.2%) and RPBE's 0.41 eV (8.7%), mostly too low, where our mark was 5%. Their changes between faces were 38 to 43% off, against a mark of 35%, though about 89% had the right sign.", "results": {"r²SCAN": {"ballistic_conductance_along": {"[10-1]": {"in_quanta_of_2e2_over_h_per_nm_of_width": 59.9, "per_area_of_the_cross_section_per_fOhm_m2": 1.49, "the_bulk's_per_fOhm_m2": 2.01, "over_the_bulk's": 0.744, "over_the_bare_film's": 0.85, "quanta_with_the_chemical_potential_shifted_by_eV": {"-0.2": 58.8, "-0.1": 58.9, "+0.1": 58.7, "+0.2": 57.2}, "conductivity_over_the_bulk's_if_all_states_had_one_lifetime": 0.558}, "[1-21]": {"in_quanta_of_2e2_over_h_per_nm_of_width": 60.9, "per_area_of_the_cross_section_per_fOhm_m2": 1.51, "the_bulk's_per_fOhm_m2": 1.99, "over_the_bulk's": 0.762, "over_the_bare_film's": 0.895, "quanta_with_the_chemical_potential_shifted_by_eV": {"-0.2": 60.3, "-0.1": 60.6, "+0.1": 60.5, "+0.2": 60.4}, "conductivity_over_the_bulk's_if_all_states_had_one_lifetime": 0.6}}, "density_of_states_at_the_chemical_potential_per_eV_and_atom_of_the_conductor": 0.991, "the_bulk's_density_of_states": 0.876, "mean_of_the_two_faces'_work_functions_eV": 6.56, "adsorption_energy_eV_per_atom": -2.47}, "PBEsol": {"lengths_scaled_by": 0.9951, "ballistic_conductance_along": {"[10-1]": {"in_quanta_of_2e2_over_h_per_nm_of_width": 59.9, "per_area_of_the_cross_section_per_fOhm_m2": 1.5, "the_bulk's_per_fOhm_m2": 2.04, "over_the_bulk's": 0.733, "over_the_bare_film's": 0.853, "quanta_with_the_chemical_potential_shifted_by_eV": {"-0.2": 58.8, "-0.1": 58.8, "+0.1": 59.5, "+0.2": 58.5}, "conductivity_over_the_bulk's_if_all_states_had_one_lifetime": 0.549}, "[1-21]": {"in_quanta_of_2e2_over_h_per_nm_of_width": 61.5, "per_area_of_the_cross_section_per_fOhm_m2": 1.54, "the_bulk's_per_fOhm_m2": 2.02, "over_the_bulk's": 0.76, "over_the_bare_film's": 0.908, "quanta_with_the_chemical_potential_shifted_by_eV": {"-0.2": 60.6, "-0.1": 60.7, "+0.1": 61.2, "+0.2": 61.1}, "conductivity_over_the_bulk's_if_all_states_had_one_lifetime": 0.594}}, "density_of_states_at_the_chemical_potential_per_eV_and_atom_of_the_conductor": 1.0, "the_bulk's_density_of_states": 0.895, "mean_of_the_two_faces'_work_functions_eV": 6.47, "adsorption_energy_eV_per_atom": -2.35}, "RPBE": {"lengths_scaled_by": 1.0091, "ballistic_conductance_along": {"[10-1]": {"in_quanta_of_2e2_over_h_per_nm_of_width": 59.3, "per_area_of_the_cross_section_per_fOhm_m2": 1.46, "the_bulk's_per_fOhm_m2": 1.99, "over_the_bulk's": 0.734, "over_the_bare_film's": 0.85, "quanta_with_the_chemical_potential_shifted_by_eV": {"-0.2": 58.3, "-0.1": 58.2, "+0.1": 58.6, "+0.2": 57.4}, "conductivity_over_the_bulk's_if_all_states_had_one_lifetime": 0.549}, "[1-21]": {"in_quanta_of_2e2_over_h_per_nm_of_width": 60.6, "per_area_of_the_cross_section_per_fOhm_m2": 1.49, "the_bulk's_per_fOhm_m2": 1.98, "over_the_bulk's": 0.756, "over_the_bare_film's": 0.9, "quanta_with_the_chemical_potential_shifted_by_eV": {"-0.2": 60.2, "-0.1": 60.1, "+0.1": 60.1, "+0.2": 60.2}, "conductivity_over_the_bulk's_if_all_states_had_one_lifetime": 0.592}}, "density_of_states_at_the_chemical_potential_per_eV_and_atom_of_the_conductor": 1.09, "the_bulk's_density_of_states": 0.967, "mean_of_the_two_faces'_work_functions_eV": 6.3, "adsorption_energy_eV_per_atom": -2.13}, "PBEsol+SOC": {"lengths_scaled_by": 0.9951, "ballistic_conductance_along": {"[10-1]": {"in_quanta_of_2e2_over_h_per_nm_of_width": 55.6, "per_area_of_the_cross_section_per_fOhm_m2": 1.39, "the_bulk's_per_fOhm_m2": 1.94, "over_the_bulk's": 0.716, "over_the_bare_film's": 0.821, "quanta_with_the_chemical_potential_shifted_by_eV": {"-0.2": 54.0, "-0.1": 54.7, "+0.1": 54.4, "+0.2": 53.2}, "conductivity_over_the_bulk's_if_all_states_had_one_lifetime": 0.521}, "[1-21]": {"in_quanta_of_2e2_over_h_per_nm_of_width": 58.5, "per_area_of_the_cross_section_per_fOhm_m2": 1.46, "the_bulk's_per_fOhm_m2": 1.92, "over_the_bulk's": 0.761, "over_the_bare_film's": 0.893, "quanta_with_the_chemical_potential_shifted_by_eV": {"-0.2": 57.0, "-0.1": 57.9, "+0.1": 56.8, "+0.2": 56.0}, "conductivity_over_the_bulk's_if_all_states_had_one_lifetime": 0.596}}, "density_of_states_at_the_chemical_potential_per_eV_and_atom_of_the_conductor": 1.01, "the_bulk's_density_of_states": 0.91}}, "agreement_on_the_conductance_per_area": {"[10-1]": {"range_across_methods_as_percent_of_their_mean": 7, "it_is": "below the bulk's in every method"}, "[1-21]": {"range_across_methods_as_percent_of_their_mean": 5, "it_is": "below the bulk's in every method"}}, "inside_the_film": {"about": "In r²SCAN. The shares of the conductance along [10-1] weigh each state by its projections on the atoms' spheres, which favour d orbitals.", "layers": 14, "spacings_of_the_top_layers_in_the_bulk_and_here_A": [[2.224, 2.162], [2.224, 2.225], [2.224, 2.231]], "the_cover": {"atoms_per_nm2": 7.8, "height_over_the_conductor's_highest_atom_A": 1.93, "bonds_within_1.25_times_its_shortest_A": {"Ir": [1.93]}, "percent_of_the_conductance": 0.6}, "percent_of_the_conductance_by_layer_from_the_top": [["Ir2", 7.8], ["Ir2", 6.8], ["Ir2", 6.2], ["Ir2", 6.8], ["Ir2", 7.0], ["Ir2", 7.1], ["Ir2", 6.8], ["Ir2", 6.9], ["Ir2", 7.1], ["Ir2", 6.9], ["Ir2", 6.7], ["Ir2", 6.4], ["Ir2", 7.8], ["Ir2", 9.1]], "surface_states": {"about": "States with over three quarters of their weight within 5 Å of the outermost atoms. We haven't tested which of them are topological.", "percent_of_the_conductance": 0, "percent_of_the_atoms_that_lie_there": 38}}, "structure_in_r²SCAN": {"repeat_A": [[4.086, 2.3591, 0.0], [-1.362, 2.3591, 0.0]], "currents'_directions": {"[10-1]": [1.0, 0.0, 0.0], "[1-21]": [0.0, -1.0, 0.0]}, "atoms_A": [["Ir", 1.358, 0.799, 7.547], ["Ir", -0.005, 0.012, 9.723], ["Ir", 2.72, 1.585, 11.935], ["Ir", 1.356, 0.798, 14.167], ["Ir", -0.007, 0.011, 16.392], ["Ir", 2.717, 1.583, 18.617], ["Ir", 1.355, 0.797, 20.842], ["Ir", -0.008, 0.01, 23.065], ["Ir", 2.715, 1.582, 25.29], ["Ir", 1.353, 0.796, 27.519], ["Ir", -0.011, 0.008, 29.741], ["Ir", 2.71, 1.579, 31.955], ["Ir", 1.346, 0.792, 34.182], ["Ir", -0.01, 0.009, 36.387], ["Ir", 2.722, 3.159, 7.549], ["Ir", 1.357, 2.371, 9.721], ["Ir", 4.082, 3.944, 11.936], ["Ir", 2.718, 3.157, 14.167], ["Ir", 1.356, 2.37, 16.392], ["Ir", 4.079, 3.943, 18.617], ["Ir", 2.717, 3.156, 20.842], ["Ir", 1.354, 2.369, 23.067], ["Ir", 4.076, 3.941, 25.292], ["Ir", 2.715, 3.155, 27.514], ["Ir", 1.35, 2.367, 29.738], ["Ir", 4.069, 3.936, 31.985], ["Ir", 2.716, 3.156, 34.208], ["Ir", 1.352, 2.368, 36.329], ["F", 0.018, 0.025, 38.315]]}, "run_times": ["r²SCAN relaxation of a bulk crystal, in VASP, 2 runs (1 atoms): 13 to 29 s each on 16 vCPUs (AMD EPYC).", "r²SCAN bands of a bulk crystal, in VASP (1 atoms): 200 s on 16 vCPUs (AMD EPYC).", "PBEsol relaxation of a bulk crystal, in VASP, 2 runs (1 atoms): 6 to 26 s each on 16 vCPUs (AMD EPYC).", "PBEsol bands of a bulk crystal, in VASP (1 atoms): 95 s on 16 vCPUs (AMD EPYC).", "RPBE relaxation of a bulk crystal, in VASP, 2 runs (1 atoms): 7 to 15 s each on 16 vCPUs (AMD EPYC).", "RPBE bands of a bulk crystal, in VASP (1 atoms): 379 s on 16 vCPUs (AMD EPYC).", "PBEsol bands with spin–orbit coupling of a bulk crystal, in VASP (1 atoms): 740 s on 16 vCPUs (AMD EPYC).", "PBEsol relaxation of a film, in VASP, 2 runs (14 atoms): 384 to 2,368 s each on 16 vCPUs (AMD EPYC, Intel Xeon).", "r²SCAN relaxation of a film, in VASP (14 atoms): 1,321 s on 16 vCPUs (Intel Xeon).", "r²SCAN single point of a film, in VASP, 3 runs (14 atoms): 2,491 to 4,530 s each on 16 vCPUs (Intel Xeon).", "r²SCAN bands of a film, in VASP (14 atoms): 2,023 s on 16 vCPUs (AMD EPYC).", "r²SCAN single point of a bulk crystal, in VASP (1 atoms): 42 s on 16 vCPUs (AMD EPYC).", "PBEsol bands of a film, in VASP (14 atoms): 546 s on 16 vCPUs (AMD EPYC).", "PBEsol single point of a bulk crystal, in VASP (1 atoms): 28 s on 16 vCPUs (Intel Xeon).", "RPBE bands of a film, in VASP (14 atoms): 558 s on 16 vCPUs (AMD EPYC).", "RPBE single point of a bulk crystal, in VASP (1 atoms): 20 s on 16 vCPUs (Intel Xeon).", "PBEsol bands with spin–orbit coupling of a film, in VASP (14 atoms): 1,725 s on 16 vCPUs (AMD EPYC).", "PBEsol relaxation of a film, in VASP, which ended unfinished, 3 runs (29 atoms): 6,899 to 8,710 s each on 32 vCPUs (AMD EPYC, Intel Xeon).", "PBEsol relaxation of a film, in VASP, 8 runs (29 atoms): 291 to 4,590 s each on 32 vCPUs (AMD EPYC, Intel Xeon).", "r²SCAN relaxation of a film, in VASP, 2 runs (29 atoms): 5,832 to 10,464 s each on 32 vCPUs (AMD EPYC, Intel Xeon).", "r²SCAN single point of a film, in VASP, 4 runs (29 atoms): 10,583 to 40,348 s each on 32 vCPUs (AMD EPYC, Intel Xeon).", "r²SCAN bands of a film, in VASP (29 atoms): 7,038 s on 32 vCPUs (AMD EPYC).", "r²SCAN relaxation of a molecule, in VASP, 2 runs (2 atoms): 22 to 31 s each on 16 vCPUs (AMD EPYC).", "r²SCAN single point of a molecule, in VASP (2 atoms): 42 s on 16 vCPUs (AMD EPYC).", "PBEsol bands of a film, in VASP (29 atoms): 2,255 s on 32 vCPUs (AMD EPYC).", "PBEsol single point of a film, in VASP (14 atoms): 591 s on 16 vCPUs (AMD EPYC).", "PBEsol relaxation of a molecule, in VASP, 2 runs (2 atoms): 6 to 47 s each on 16 vCPUs (AMD EPYC).", "PBEsol single point of a molecule, in VASP (2 atoms): 12 s on 16 vCPUs (AMD EPYC).", "RPBE bands of a film, in VASP (29 atoms): 2,479 s on 32 vCPUs (Intel Xeon).", "RPBE single point of a film, in VASP (14 atoms): 620 s on 16 vCPUs (AMD EPYC).", "RPBE relaxation of a molecule, in VASP, 2 runs (2 atoms): 8 to 17 s each on 16 vCPUs (AMD EPYC).", "RPBE single point of a molecule, in VASP (2 atoms): 12 s on 16 vCPUs (AMD EPYC).", "PBEsol bands with spin–orbit coupling of a film, in VASP (29 atoms): 7,646 s on 32 vCPUs (AMD EPYC)."]}